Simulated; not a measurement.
{"formula": "Rb3Pu3SnTe8", "space_group": "R-3m", "property": "relaxed structure and formation energy", "method": {"name": "r²SCAN+rVV10", "program": "dft", "known_error": "On compounds of Pa to Cm in our tests, with or without rVV10, it missed over 50 measured formation enthalpies by 0.07 to 0.08 eV per atom and 147 volumes by 2.2% on average."}, "notes": ["A learned potential took the relaxation's first steps, and DFT finished it. No distortion of lower symmetry was looked for, except any that an order of spins or orbitals brings, so the crystal may be unstable against one.", "The values with spin–orbit coupling rest on a further run, with no atom moved and the spins started along c. All the others leave it out. With Pa to Cm we haven't tested the coupling's effect on the formation energy against measurement, and it can differ much between functionals and between programs.", "The hull is built from a list of measured and predicted phases of these elements, in the same method. Most of those were relaxed by a learned potential and then loosely by DFT, which in a few left the potential's cell as it was.", "In our tests the cohesive energies of Th to Cm missed by up to 1 eV per atom.", "The density takes Pu's mass number as 244.", "The states at the Fermi level are averaged over about 0.1 eV.", "A label such as Te1 counts that element's sites, in the structure's order.", "The formation energy is relative to bcc Rb, distorted δ-Pu (not its usual form, antiferromagnetic in r²SCAN+rVV10, unlike the real metal), grey Sn and trigonal Te.", "Our list of phases has no other structure of this formula, so none was compared.", "A partly filled 5f shell has several states in r²SCAN, and a calculation can end in one that is up to 0.1 eV per atom above the lowest, with another gap and another ranking of the magnetic orders. In our tests, r²SCAN's volumes for metals with moments on plutonium ran from 6% too small to 10% too large.", "The moments on plutonium are the spins alone, without the orbital moment, which opposes the spin and is usually as large or larger. The real moments on plutonium, and their order, may be quite different, and in many such metals they vanish. With five 5f electrons plutonium's real moment is about 1 μB at most, and with six it is zero, so a larger spin here doesn't mean a larger real moment.", "Plutonium has no stable isotope, so this crystal is radioactive.", "DFT can miss strong correlation in the 5f bands of plutonium, so the real states at the Fermi level may be quite different.", "r²SCAN+rVV10 can give a metal moments that are too large, or that the real one lacks, and can choose the wrong order."], "caution": "Some of these results are doubtful; see the notes after them.", "structure": {"cell": {"a": 9.014, "c": 25.573}, "sites": [["Rb", "9d", 0.5, 0, 0.5], ["Pu", "9e", 0.5, 0, 0], ["Sn", "3a", 0, 0, 0], ["Te", "6c", 0, 0, 0.2651], ["Te", "18h", 0.1705, 0.8295, 0.6013]], "relaxed_in": "r²SCAN+rVV10", "before_relaxation": {"source": "a calculated one from the Alexandria database", "space_group": "R-3m", "cell": {"a": 9.086, "c": 25.702}, "sites": [["Rb", "9d", 0.5, 0, 0.5], ["Pu", "9e", 0.5, 0, 0], ["Sn", "3a", 0, 0, 0], ["Te", "6c", 0, 0, 0.2671], ["Te", "18h", 0.1626, 0.8374, 0.6017]]}}, "values": {"formation_energy_eV_per_atom": -1.156, "energy_above_hull_meV_per_atom": 55, "cohesive_energy_eV_per_atom": 3.63, "band_gap_eV": 0.0, "states_at_fermi_level_per_eV_per_atom": 0.63, "unenhanced_sommerfeld_coefficient_mJ_per_K2_per_mol_of_atoms": 1.47, "density_g_per_cm3": 5.89, "volume_Å3_per_atom": 39.99, "magnetic_order": "ferromagnetic", "kind_of_order_is_decided_in_this_method": false, "net_moment_μB_per_formula_unit": 14.38, "formation_energy_with_spin_orbit_eV_per_atom": -1.144, "band_gap_with_spin_orbit_eV": 0.0, "states_at_fermi_level_with_spin_orbit_per_eV_per_atom": 0.88, "dimensions_of_bonding": 3, "is_polar": false, "nearest_neighbours_Å": {"Sn–Te": 3.04, "Pu–Te": 3.12, "Rb–Te": 3.62}, "neighbours": {"Rb": "6 Te (2 at 3.62 and 4 at 3.65 Å) [RbTe₆ octahedron, angles 74 to 106°]", "Pu": "6 Te (4 at 3.12 and 2 at 3.13 Å) [PuTe₆ octahedron, angles 85 to 95°]", "Sn": "6 Te at 3.04 Å [SnTe₆ octahedron]", "Te1": "3 Pu at 3.13 Å and 3 Rb at 3.62 Å", "Te2": "1 Sn at 3.04 Å, 2 Pu at 3.12 Å and 2 Rb at 3.65 Å"}, "lowest_mixture_of_other_formulas": [{"formula": "RbPuTe2", "space_group": "R-3m", "share_of_atoms": 0.533, "formation_energy_eV_per_atom": -1.453, "structure_is_by_analogy": true}, {"formula": "PuTe2", "space_group": "P4/nmm", "share_of_atoms": 0.2, "formation_energy_eV_per_atom": -1.239, "structure_is_from": "the Materials Project"}, {"formula": "Rb2SnTe3", "space_group": "Cmce", "share_of_atoms": 0.2, "formation_energy_eV_per_atom": -0.848, "structure_is_by_analogy": true}, {"formula": "SnTe", "space_group": "Fm-3m", "share_of_atoms": 0.067, "formation_energy_eV_per_atom": -0.283, "structure_is_from": "the Materials Project"}], "energy_above_that_mixture_meV_per_atom": 55}, "notes_on_the_results": {"notes": ["Another state ties with parallel spins, which are shown by convention.", "Through its 6 Te, Pu shares edges with 4 Pu and 2 Sn. Through its 6 Te, Sn shares edges with 6 Pu. That count leaves out Rb.", "The magnetic order is undecided, since the lowest states are too close to rank with confidence.", "Spin–orbit coupling's change in the states at the Fermi level is so large that it may come from a sharp peak in the density of states, and is then unreliable."]}, "run_times": {"relaxation_and_ground_state": ["The learned potential PET-OMat, first guess at the structure, which DFT may not use (15 atoms): 8 s on 4 vCPUs (AMD EPYC).", "r²SCAN+rVV10 single point (15 atoms, 16 k-points, spin-polarised): 2.5 min on 4 vCPUs (Intel Xeon).", "r²SCAN+rVV10 single point, 4 runs (spin-polarised, light settings): from 46 s (15 atoms, 4×4×4 k-mesh) to 10 min (60 atoms, 16 k-points) on 16 vCPUs (Intel Xeon), summing to 15 min.", "r²SCAN+rVV10 single point, 2 runs (30 atoms, 32 k-points, spin-polarised, light settings): 19 to 23 min each on 32 vCPUs (Intel Xeon).", "r²SCAN+rVV10 relaxation, 3 runs (spin-polarised): from 4.9 min (15 atoms, 196 k-points, 4 steps) to 18 min (30 atoms, 98 k-points, 4 steps) on 16 vCPUs (Intel Xeon), summing to 32 min.", "r²SCAN+rVV10 single point with band energies, 6 runs (15 atoms, 196 k-points, spin-polarised): from 1.9 min (bands at 38 k-points) to 7.5 min (bands at 60 k-points) on 16 vCPUs (Intel Xeon), summing to 26 min.", "r²SCAN+rVV10 single point with density of states (15 atoms, 50 k-points, 400-point k-mesh for the density of states, spin-polarised): 40 s on 16 vCPUs (AMD EPYC).", "r²SCAN+rVV10+SOC single point with density of states (15 atoms, 50 k-points, 400-point k-mesh for the density of states): 14 min on 16 vCPUs (Intel Xeon).", "Together these used 46 vCPU-hours."]}}